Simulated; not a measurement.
{"formula": "Sc10In3Te3", "space_group": "P-62m", "property": "relaxed structure and formation energy", "method": {"name": "r²SCAN", "program": "dft", "known_error": "On alloys and other crystals with few anions or none in our tests, it missed measured formation enthalpies by 0.05 eV per atom and volumes by 1.5% on average. Its competing phases and elements may have used any of our builds. Put on one zero, their energies agreed within 0.13 meV per atom in nine of ten, but about one magnetic run in fifty ended in another state."}, "notes": ["A learned potential took the relaxation's first steps, and DFT finished it. No distortion of lower symmetry was looked for, except any that an order of spins or orbitals brings, so the crystal may be unstable against one.", "The values with spin–orbit coupling rest on a further run, with no atom moved and the spins started along c. All the others leave it out.", "The hull is built from a list of measured and predicted phases of these elements, in the same method. Most of those were relaxed by a learned potential and then loosely by DFT, which in a few left the potential's cell as it was.", "In our tests the cohesive energies of 22 transition metals missed by 0.4 eV per atom on average, and a compound carries its elements' errors in proportion.", "The states at the Fermi level are averaged over about 0.1 eV.", "A label such as Sc1 counts that element's sites, in the structure's order.", "Our list of phases has no other structure of this formula, so none was compared."], "caution": "Some of these results are doubtful; see the notes after them.", "structure": {"cell": {"a": 8.456, "c": 5.984}, "sites": [["Sc", "3f", 0.2368, 0, 0], ["Sc", "3g", 0.76, 0, 0.5], ["Sc", "4h", "1/3", "2/3", 0.2488], ["In", "3f", 0.6097, 0, 0], ["Te", "3g", 0.389, 0, 0.5]], "relaxed_in": "r²SCAN", "before_relaxation": {"source": "a calculated one from the Alexandria database", "space_group": "P-62m", "cell": {"a": 8.47, "c": 5.988}, "sites": [["Sc", "3f", 0.2356, 0, 0], ["Sc", "3g", 0.7608, 0, 0.5], ["Sc", "4h", "1/3", "2/3", 0.2487], ["In", "3f", 0.6083, 0, 0], ["Te", "3g", 0.3898, 0, 0.5]]}}, "values": {"formation_energy_eV_per_atom": -0.743, "energy_above_hull_meV_per_atom": 35, "cohesive_energy_eV_per_atom": 4.14, "band_gap_eV": 0.0, "states_at_fermi_level_per_eV_per_atom": 0.49, "unenhanced_sommerfeld_coefficient_mJ_per_K2_per_mol_of_atoms": 1.15, "density_g_per_cm3": 5.27, "volume_Å3_per_atom": 23.16, "magnetic_order": "antiferromagnetic", "kind_of_order_is_decided_in_this_method": true, "net_moment_μB_per_formula_unit": 0.0, "formation_energy_with_spin_orbit_eV_per_atom": -0.741, "band_gap_with_spin_orbit_eV": 0.0, "states_at_fermi_level_with_spin_orbit_per_eV_per_atom": 0.49, "dimensions_of_bonding": 3, "is_polar": false, "nearest_neighbours_Å": {"Sc–Te": 2.87, "Sc–In": 2.88, "Sc–Sc": 2.98}, "neighbours": {"Sc1": "3 In (2 at 2.88 and 1 at 3.15 Å), 2 Te at 3.26 Å and 10 Sc (2 at 3.47, 4 at 3.61 and 4 at 3.62 Å)", "Sc2": "3 Te (2 at 2.87 and 1 at 3.14 Å), 2 In at 3.25 Å and 10 Sc (2 at 3.51 and 8 at 3.61 Å)", "Sc3": "8 Sc (2 at 2.98 to 3.01 and 6 at 3.61 to 3.62 Å), 3 In at 3.01 Å and 3 Te at 3.02 Å", "In": "9 Sc at 2.88 to 3.25 Å and 2 Te at 3.53 Å", "Te": "9 Sc at 2.87 to 3.26 Å and 2 In at 3.53 Å"}, "lowest_mixture_of_other_formulas": [{"formula": "Sc2In", "space_group": "P6_3/mmc", "share_of_atoms": 0.375, "formation_energy_eV_per_atom": -0.477, "structure_is_from": "the Materials Project"}, {"formula": "ScTe", "space_group": "P6_3/mmc", "share_of_atoms": 0.375, "formation_energy_eV_per_atom": -1.342, "structure_is_from": "the Materials Project"}, {"formula": "Sc3In", "space_group": "P6_3/mmc", "share_of_atoms": 0.25, "formation_energy_eV_per_atom": -0.382, "structure_is_from": "the Materials Project"}], "energy_above_that_mixture_meV_per_atom": 35}, "notes_on_the_results": {"notes": ["Through its 2 Te, Sc1 shares corners with 16 Sc (Sc–Te–Sc 70 to 133°). Through its 3 Te, Sc2 shares edges with 4 Sc, and corners with 16 Sc (Sc–Te–Sc 72 to 142°). Through its 3 Te, Sc3 shares a face with 1 Sc, edges with 3 Sc, and corners with 15 Sc (Sc–Te–Sc 70 to 144°). That count leaves out In.", "The formation energy is relative to hcp Sc (ferromagnetic in r²SCAN, unlike the real metal; the moments lower that metal by about 40 meV per Sc atom), tetragonal In and trigonal Te.", "The relaxed crystal is itself among the listed phases, one from Alexandria.", "DFT often gives a metal weak moments that the real one lacks, so this one's may not be real."]}, "run_times": {"relaxation_and_ground_state": ["The learned potential PET-MAD, first guess at the structure, which DFT may not use (16 atoms): 11 s on 4 vCPUs (Intel Xeon).", "r²SCAN single point, 3 runs (16 atoms): from 22 s (150 k-points, light settings) to 53 s (150 k-points, spin-polarised, light settings) on 4 vCPUs (AMD EPYC), summing to 1.8 min.", "r²SCAN single point, 19 runs (spin-polarised): from 15 s (16 atoms, 150 k-points, light settings) to 2.1 min (32 atoms, 108 k-points, light settings) on 16 vCPUs (AMD EPYC), summing to 19 min.", "r²SCAN relaxation (16 atoms, 150 k-points, spin-polarised, 5 steps): 40 s on 16 vCPUs (AMD EPYC).", "r²SCAN single point with band energies (16 atoms, 324 k-points, bands at 96 k-points, spin-polarised): 75 s on 16 vCPUs (AMD EPYC).", "r²SCAN single point with density of states (16 atoms, 80 k-points, 640-point k-mesh for the density of states, spin-polarised): 34 s on 16 vCPUs (AMD EPYC).", "r²SCAN+SOC single point with density of states (16 atoms, 80 k-points, 640-point k-mesh for the density of states): 5.6 min on 16 vCPUs (AMD EPYC).", "Together these used 7.4 vCPU-hours."]}}